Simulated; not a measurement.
{"formula": "RbAgOsCl6", "space_group": "P1", "property": "effective masses", "method": {"name": "r²SCAN+rVV10 without spin–orbit coupling or phonons, as the bare bands' conductivity masses, averaged over each edge's carriers at 300 K", "program": "The DFT code and BoltzTraP2 26.3.1"}, "notes": ["A carrier's mass is the harmonic mean over directions.", "The distance to the next band is the least at one k-point, among the states within 0.1 eV of the edge.", "A density-of-states mass is that of one band with both spins which would hold as many carriers.", "Spin–orbit coupling on its heavy atoms can change the masses markedly.", "The moments are held in their order, which a real crystal may have lost at 300 K. Another order, even of nearly the same energy, can halve or double a heavy mass.", "Values are capped at 50 mₑ. A heavier mass is only rough, and the interpolation's noise can make it far too light.", "Coordinates of k are in the reciprocal axes of the conventional cell.", "The remaining notes are on the crystal's structure and ground state.", "Without a U, the gap in r²SCAN+rVV10 of a compound with moments on an open d shell can be several times too narrow.", "The magnetic orders were compared without spin–orbit coupling, which is strong on Os, and can change which is lowest.", "r²SCAN+rVV10 can choose the wrong magnetic order, or give one to a crystal that really has none."], "caution": "Some of these results are doubtful; see the notes after them.", "values": {"electron_mass_mₑ": 6.6, "electron_masses_by_direction_mₑ": {"along a": 2.3, "at 4° from the normal to the ac plane": "over 50", "normal to the ab plane": "over 50"}, "electron_density_of_states_mass_mₑ": 3.5, "effective_density_of_conduction_states_at_300_K_per_cm3": 1.6e+20, "conduction_bottom_at": "zone-boundary point k = (0, 0, 0.5)", "distance_to_the_next_conduction_band_of_its_spin_eV": 0.07, "distance_to_the_conduction_bottom_of_the_other_spin_eV": 0.14, "hole_mass_mₑ": 7.6, "hole_masses_by_direction_mₑ": {"along a": 2.7, "at 4° from the normal to the ac plane": 35, "normal to the ab plane": "over 50"}, "hole_density_of_states_mass_mₑ": 4.3, "effective_density_of_valence_states_at_300_K_per_cm3": 2.2e+20, "valence_top_at": "zone-boundary point k = (−0.5, 0.5, 0.5)", "distance_to_the_next_valence_band_of_its_spin_eV": 0.17, "distance_to_the_valence_top_of_the_other_spin_eV": 0.05}, "structure": {"cell": {"a": 6.733, "b": 8.532, "c": 17.74, "alpha": 93.04, "beta": 93.15, "gamma": 107.55}, "sites": [["Rb", "1a", 0, 0, 0], ["Rb", "1a", 0.0829, 0.547, 0.7785], ["Rb", "1a", 0.2431, 0.9222, 0.4721], ["Rb", "1a", 0.5374, 0.5846, 0.2644], ["Ag", "1a", 0.3614, 0.9696, 0.1989], ["Ag", "1a", 0.5711, 0.3538, 0.9684], ["Ag", "1a", 0.9056, 0.9026, 0.6883], ["Ag", "1a", 0.9753, 0.3898, 0.5037], ["Os", "1a", 0.1616, 0.5552, 0.0181], ["Os", "1a", 0.4861, 0.0793, 0.7667], ["Os", "1a", 0.5783, 0.5767, 0.5239], ["Os", "1a", 0.8926, 0.0866, 0.2809], ["Cl", "1a", 0.0021, 0.8542, 0.2937], ["Cl", "1a", 0.0457, 0.1817, 0.4034], ["Cl", "1a", 0.1027, 0.7286, 0.1175], ["Cl", "1a", 0.1678, 0.9709, 0.8221], ["Cl", "1a", 0.2, 0.3679, 0.9229], ["Cl", "1a", 0.2091, 0.2065, 0.2239], ["Cl", "1a", 0.2939, 0.0134, 0.6495], ["Cl", "1a", 0.3011, 0.5072, 0.6019], ["Cl", "1a", 0.3361, 0.5756, 0.424], ["Cl", "1a", 0.3984, 0.7731, 0.9707], ["Cl", "1a", 0.4327, 0.4929, 0.0863], ["Cl", "1a", 0.4622, 0.3406, 0.7708], ["Cl", "1a", 0.5409, 0.8211, 0.763], ["Cl", "1a", 0.5511, 0.2981, 0.5031], ["Cl", "1a", 0.5755, 0.9627, 0.3333], ["Cl", "1a", 0.6538, 0.8586, 0.5478], ["Cl", "1a", 0.6712, 0.1371, 0.8872], ["Cl", "1a", 0.7283, 0.9689, 0.1609], ["Cl", "1a", 0.8021, 0.1792, 0.707], ["Cl", "1a", 0.8083, 0.3227, 0.2661], ["Cl", "1a", 0.828, 0.5913, 0.6248], ["Cl", "1a", 0.8333, 0.62, 0.4361], ["Cl", "1a", 0.8918, 0.6128, 0.942], ["Cl", "1a", 0.911, 0.3423, 0.0672]], "relaxed_in": "r²SCAN+rVV10", "starting_structure": "a calculated one from the Alexandria database"}, "ground_state": {"method": "r²SCAN+rVV10", "program": "dft", "energy_above_hull_meV_per_atom": 60, "magnetic_order": "ferrimagnetic", "kind_of_order_is_decided_in_this_method": false}, "notes_on_the_results": {"notes": ["Electrons, whose edge lies at the zone-boundary point k = (0, 0, 0.5): 2.30 mₑ along a, 58 at 4° from the normal to the ac plane and 16000 normal to the ab plane, with a harmonic mean of 6.64. Their density-of-states mass, that of one band with both spins which would hold as many carriers as all their valleys do, is 3.51 mₑ. At the edge's own wavevector, the next band of its spin lies 0.17 eV higher. Among the states within 0.1 eV of the edge, that vertical distance falls to about 0.07 eV. The other spin's edge lies about 0.14 eV higher.", "Holes, whose edge lies at the zone-boundary point k = (−0.5, 0.5, 0.5): 2.72 mₑ along a, 34.9 at 4° from the normal to the ac plane and 2200 normal to the ab plane, with a harmonic mean of 7.55. Their density-of-states mass, that of one band with both spins which would hold as many carriers as all their valleys do, is 4.25 mₑ. At the edge's own wavevector, the next band of its spin lies 0.30 eV lower. Among the states within 0.1 eV of the edge, that vertical distance falls to about 0.17 eV. The other spin's edge lies about 0.05 eV lower.", "HSE06 puts the valence top at zone-boundary point k = (0.5, −0.5, 0), so the holes' masses may differ from these.", "The gap of these bands, 0.24 eV, is well under HSE06's, 1.34, so their edges may be other states than the real ones, or have other shapes.", "The remaining notes are on the crystal's structure and ground state.", "The crystal's relaxation began in space group P312 with 9 atoms in the primitive cell, and didn't keep that symmetry.", "The magnetic order is undecided, since the orders that were compared may have ended in different structures or states. Its opposed Os moments are equal, as in an antiferromagnet, and it counts as ferrimagnetic only because no symmetry relates their sites.", "The ground state's band edges weren't searched for again with spin–orbit coupling, so its gap with that may be too wide.", "Its opposed moments are nearly equal and cancel, but no symmetry relates their sites, so its two spins' bands differ."], "on_the_method": {"known_error": "We have no test on magnets or on bands as narrow as its electrons' and holes', whose masses depend strongly on the functional, and whose real carriers often hop as small polarons."}}, "run_times": {"this_property": ["r²SCAN+rVV10 single point with band energies, 6 runs (36 atoms, 48 k-points, spin-polarised): from 7.4 min (bands at 31 k-points) to 15 min (bands at 160 k-points) on 16 vCPUs (Intel Xeon), summing to 66 min.", "BoltzTraP2, band interpolation and Boltzmann transport (36 atoms, 14 bands, 228 irreducible k-points): 5 s on 4 vCPUs (AMD EPYC).", "Together these used 18 vCPU-hours."]}}